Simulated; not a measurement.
{"material": "amorphous SiO₂/largely crystalline HfO₂ with an oxide layer of 75% Dy and 25% Ta", "family": "dipole layers between amorphous silica and largely crystalline hafnia", "design": {"dopant": "Dy", "codopant": "Ta", "share": 25}, "added_cations_1e14_per_cm2": {"Dy": 5.44, "Ta": 1.81}, "method": "Learned potentials made this structure. NEP89 quenched the two films, and PET-MAD relaxed them, and then, with every mass set to 25 u, melted the middle of the stack at 5000 K, held it at 3200 K for 4.5 ps, cooled it to 1400 K in 9 ps and then to 100 K, and relaxed it. r²SCAN in our DFT code at 500 eV (PAW, Γ point, dipole correction) then relaxed it for up to 12 steps, towards 0.12 eV/Å. Atoms tagged 0 stayed where the potentials put them, and those tagged 2 moved as one body. The undoped stacks' and crystalline oxides' values were calculated beforehand in our DFT code, with the same PAW files. A threshold shift is the vacuum step of a blank, which is the same stack with a layer of HfO₂, less this stack's. The learned potential is poor for open 4f shells, so it melted Y in place of Dy, and only the DFT relaxation tells the two apart. There Dy is trivalent, with its 4f electrons held in the core, so their levels are left out of the gap.", "check_against_measurements": "This method missed its check: for six elements, differences between mean shifts were 0.32 V off, where 0.25 was allowed and predicting no change gives 0.44. That supports a large change's direction, and not its size. The other quantities are unchecked. Measured with Dy alone, in other stacks: about −0.25 V from a 1 nm cap, of which an unknown share reached the interface (Van Elshocht et al., Journal of Vacuum Science and Technology B 27, 209, 2009).", "limits": "There is no silicon channel, gate metal or fixed charge, and the layer was put at the interface by hand. The potentials have no explicit long-range electrostatics. PET-MAD's energies favour large dipoles more than r²SCAN's do, so it probably exaggerates differences between layers. The slab's free faces can set its gap. The melt's height is fixed by an assumed volume for each oxide, which the added thickness mostly repeats.", "note": "This is one small glass. Its step scatters from glass to glass by 0.6 to 1.2 V, depending on the layer, so only the mean of many is a prediction. A state's shares are as our DFT code divides it among the atoms, and another division would give other shares.", "caution": "Some of these results are doubtful; see the notes after them.", "zero_of_the_shifts": "The blank only adds HfO₂ to HfO₂, which should shift nothing, yet its vacuum step lies 0.26 ± 0.05 V from that of the stack with no layer, for an unknown cause. So the zero of these shifts is unsure by about that much, and those from the blank were mostly more negative than the measured ones.", "threshold_shift_of_all_cells_V": {"mean": -0.302, "standard_error": 0.072, "cells": 127, "mean_from_the_stack_with_no_layer": -0.039}, "r2SCAN": {"vacuum_step_hafnia_less_silica_eV": -0.693, "slab_gap_eV": 4.482, "highest_filled_state_shares": {"Si": 0.0, "O": 0.95, "Hf": 0.05, "Dy": 0.0, "Ta": 0.0}, "lowest_empty_state_shares": {"Si": 0.05, "O": 0.54, "Hf": 0.05, "Dy": 0.26, "Ta": 0.09}, "threshold_shift_V": -1.22, "largest_force_left_eV_per_angstrom": 0.068, "dopants": {"Dy": {"effective_coordination_number": 5.22, "oxygen_bond_angstrom": 2.253, "share_of_its_oxygens_on_Si": 0.5, "share_of_its_oxygens_on_Hf": 0.41}, "Ta": {"effective_coordination_number": 4.53, "oxygen_bond_angstrom": 1.919, "share_of_its_oxygens_on_Si": 0.3, "share_of_its_oxygens_on_Hf": 0.4}}, "Si_O_Si_bridges": 42, "oxygens_on_one_Si": 13, "O_O_bonds": 0}, "structure_from_the_learned_potentials": {"cell_angstrom": [10.5, 10.5, 30.0], "elements": "Si Si O O O O Si Si O Si Si Si O O Si O O O O O Si Si Si O Si Si O O Si Si O Si O O O O O Si Si O O O O O O O O O O O Si O Si O O O Si O O O Si O O O O O O O O Si Si O O O O O O O O Hf Hf O Hf Hf O O Hf O O Hf Hf O O O Hf O O O O O O O Hf O O Hf Hf Hf Hf O O Hf Hf O O O Hf Hf O O O O O O Hf O O Hf Hf O O O O Hf O O Hf O O O Hf O Hf O O Dy O Dy O Ta O O Ta O O Dy Dy O O Dy O O O Dy O O", "tags": "0101000101110111110101010110000011101111000110111011010110100001100110101222221122222221122112121212111111122221122122211121221212122111112211111111111111111111111111", "positions_angstrom": [[0.085, 1.847, 6.566], [1.2, 8.297, 9.601], [5.733, 1.923, 9.228], [9.404, 4.088, 12.437], [9.48, 2.924, 5.934], [9.494, 8.159, 6.506], [8.336, 3.964, 6.561], [4.411, 0.425, 13.218], [6.788, 7.422, 6.276], [4.357, 3.219, 11.6], [6.702, 2.06, 10.522], [7.316, 0.92, 13.186], [6.843, 3.628, 5.987], [0.646, 10.232, 15.253], [3.4, 8.457, 11.362], [3.703, 4.57, 12.159], [3.014, 7.087, 12.182], [2.214, 8.167, 14.934], [8.656, 5.58, 6.457], [8.054, 8.217, 13.668], [0.212, 9.227, 6.857], [10.059, 4.797, 11.161], [4.4, 2.756, 8.833], [8.819, 5.793, 10.718], [8.275, 7.118, 6.938], [8.91, 7.245, 10.013], [1.967, 9.089, 10.803], [4.267, 8.167, 5.494], [3.259, 9.254, 6.244], [3.869, 7.798, 8.613], [1.657, 8.867, 6.133], [5.261, 3.991, 6.248], [8.191, 4.92, 14.754], [8.573, 8.448, 11.065], [4.43, 4.5, 15.312], [4.216, 2.88, 5.623], [5.933, 0.268, 13.799], [4.92, 5.639, 16.375], [8.929, 8.963, 12.584], [3.581, 3.078, 10.168], [1.594, 2.156, 6.016], [10.28, 0.24, 6.37], [2.362, 7.375, 9.041], [4.45, 8.102, 10.124], [3.599, 0.13, 14.584], [8.092, 7.309, 8.558], [8.264, 1.991, 10.02], [4.07, 1.886, 12.538], [5.953, 3.37, 11.253], [3.715, 9.208, 7.815], [8.589, 3.714, 13.765], [0.064, 8.999, 13.063], [5.203, 6.975, 6.173], [9.764, 2.959, 14.618], [8.313, 3.641, 8.142], [10.32, 7.626, 15.329], [0.734, 8.71, 14.576], [0.012, 2.103, 8.167], [0.019, 7.29, 9.936], [4.516, 6.73, 7.613], [3.172, 1.799, 6.294], [5.078, 5.465, 5.548], [3.427, 1.845, 7.904], [2.097, 5.175, 13.974], [10.228, 3.682, 10.016], [3.462, 0.288, 5.737], [4.916, 3.97, 7.86], [7.524, 2.566, 13.335], [6.608, 0.908, 11.619], [9.313, 2.744, 9.035], [2.436, 5.564, 12.444], [0.502, 9.185, 8.475], [10.295, 0.662, 18.921], [4.197, 4.227, 22.693], [1.72, 2.471, 24.451], [4.53, 5.976, 24.505], [9.779, 2.469, 24.505], [1.721, 5.974, 24.451], [7.99, 4.244, 18.91], [9.208, 5.993, 19.14], [3.087, 9.473, 22.978], [6.969, 9.475, 24.449], [5.674, 7.722, 24.079], [0.423, 4.219, 24.08], [4.197, 0.724, 22.694], [1.669, 7.724, 22.492], [0.422, 7.72, 24.079], [2.552, 7.633, 18.835], [7.717, 0.553, 18.795], [0.425, 0.72, 24.08], [8.338, 9.472, 22.978], [9.276, 6.043, 17.119], [8.02, 5.984, 20.882], [9.449, 0.721, 22.693], [3.774, 2.43, 18.936], [6.92, 7.72, 22.492], [2.45, 0.821, 18.743], [1.72, 9.472, 24.451], [0.214, 9.405, 20.651], [6.971, 5.975, 24.452], [5.134, 7.843, 18.858], [2.747, 9.492, 20.772], [6.705, 4.294, 20.418], [5.489, 5.904, 20.45], [5.458, 2.752, 20.135], [1.336, 7.684, 20.423], [1.384, 4.194, 20.371], [3.086, 5.976, 22.978], [5.672, 0.722, 24.08], [4.529, 9.473, 24.504], [6.967, 2.472, 24.45], [3.959, 9.487, 19.106], [9.236, 9.37, 19.17], [9.78, 5.97, 24.502], [1.669, 4.223, 22.495], [0.017, 7.722, 18.735], [8.336, 2.47, 22.979], [8.337, 5.971, 22.977], [4.527, 2.476, 24.506], [8.009, 9.482, 20.832], [2.772, 2.421, 20.77], [3.429, 9.487, 17.134], [9.447, 4.218, 22.694], [7.948, 2.4, 20.824], [3.087, 2.475, 22.978], [6.919, 0.722, 22.493], [0.227, 2.468, 20.667], [5.672, 4.224, 24.081], [9.209, 2.393, 19.204], [6.917, 4.224, 22.495], [2.861, 4.318, 18.975], [1.67, 0.725, 22.493], [9.448, 7.722, 22.69], [6.561, 7.767, 20.393], [7.946, 7.672, 18.962], [2.788, 6.031, 20.859], [6.464, 0.763, 20.349], [5.328, 5.025, 17.827], [4.198, 7.725, 22.691], [9.779, 9.47, 24.504], [1.267, 0.697, 20.404], [0.245, 5.914, 20.526], [3.982, 6.107, 19.049], [8.224, 0.678, 14.796], [1.28, 4.736, 16.413], [2.386, 0.706, 16.337], [8.895, 9.41, 17.039], [1.349, 6.983, 16.848], [5.889, 6.792, 15.736], [7.825, 0.348, 16.652], [6.209, 10.023, 16.439], [10.458, 4.042, 18.734], [2.582, 3.878, 15.39], [5.474, 9.522, 20.656], [8.72, 0.119, 12.552], [4.506, 8.701, 15.555], [8.142, 7.081, 15.508], [8.722, 2.147, 17.158], [3.248, 2.66, 16.894], [9.621, 4.038, 16.514], [3.559, 6.483, 16.808], [4.99, 0.732, 18.861], [1.059, 5.341, 11.568], [10.406, 1.122, 13.837], [4.077, 9.61, 12.275], [1.818, 2.311, 14.686]]}, "structure_after_r2SCAN": {"cell_angstrom": [10.5, 10.5, 30.0], "elements": "Si Si O O O O Si Si O Si Si Si O O Si O O O O O Si Si Si O Si Si O O Si Si O Si O O O O O Si Si O O O O O O O O O O O Si O Si O O O Si O O O Si O O O O O O O O Si Si O O O O O O O O Hf Hf O Hf Hf O O Hf O O Hf Hf O O O Hf O O O O O O O Hf O O Hf Hf Hf Hf O O Hf Hf O O O Hf Hf O O O O O O Hf O O Hf Hf O O O O Hf O O Hf O O O Hf O Hf O O Dy O Dy O Ta O O Ta O O Dy Dy O O Dy O O O Dy O O", "tags": "0101000101110111110101010110000011101111000110111011010110100001100110101222221122222221122112121212111111122221122122211121221212122111112211111111111111111111111111", "positions_angstrom": [[0.085, 1.847, 6.566], [1.179, 8.278, 9.607], [5.733, 1.923, 9.228], [9.525, 4.151, 12.555], [9.48, 2.924, 5.934], [9.494, 8.159, 6.506], [8.336, 3.964, 6.561], [4.171, 0.378, 13.247], [6.788, 7.422, 6.276], [4.241, 3.133, 11.629], [6.667, 1.992, 10.55], [7.15, 0.831, 13.142], [6.843, 3.628, 5.987], [0.276, 10.171, 15.076], [3.375, 8.391, 11.381], [3.632, 4.485, 12.246], [3.015, 7.026, 12.224], [1.702, 7.976, 15.009], [8.656, 5.58, 6.457], [7.607, 8.089, 13.594], [0.212, 9.227, 6.857], [10.083, 4.767, 11.178], [4.4, 2.756, 8.833], [8.828, 5.706, 10.683], [8.275, 7.118, 6.938], [8.864, 7.18, 10.012], [1.942, 9.03, 10.834], [4.267, 8.167, 5.494], [3.259, 9.254, 6.244], [3.869, 7.798, 8.613], [1.657, 8.867, 6.133], [5.261, 3.991, 6.248], [7.819, 4.867, 14.597], [8.343, 8.306, 11.04], [3.974, 4.317, 15.574], [4.216, 2.88, 5.623], [5.684, 0.524, 13.788], [4.368, 5.488, 16.636], [8.623, 8.759, 12.58], [3.561, 3.111, 10.144], [1.594, 2.156, 6.016], [10.28, 0.24, 6.37], [2.362, 7.375, 9.041], [4.429, 8.076, 10.135], [3.31, -0.002, 14.568], [8.092, 7.309, 8.558], [8.236, 2.004, 10.027], [3.797, 1.782, 12.464], [5.861, 3.225, 11.368], [3.715, 9.208, 7.815], [8.49, 3.712, 13.708], [-0.277, 8.582, 13.024], [5.203, 6.975, 6.173], [9.482, 2.957, 14.767], [8.313, 3.641, 8.142], [9.744, 7.694, 15.45], [0.272, 8.583, 14.579], [0.012, 2.103, 8.167], [-0.032, 7.321, 9.97], [4.516, 6.73, 7.613], [3.172, 1.799, 6.294], [5.078, 5.465, 5.548], [3.427, 1.845, 7.904], [1.919, 5.158, 13.974], [10.232, 3.628, 10.055], [3.462, 0.288, 5.737], [4.916, 3.97, 7.86], [7.73, 2.411, 13.059], [6.543, 0.75, 11.542], [9.313, 2.744, 9.035], [2.39, 5.52, 12.471], [0.502, 9.185, 8.475], [9.436, 0.622, 18.964], [3.197, 4.171, 22.721], [0.721, 2.415, 24.479], [3.53, 5.92, 24.533], [8.779, 2.413, 24.533], [0.721, 5.918, 24.479], [7.212, 4.194, 18.963], [8.329, 5.987, 19.152], [2.087, 9.417, 23.006], [5.97, 9.419, 24.477], [4.675, 7.666, 24.107], [-0.577, 4.162, 24.108], [3.197, 0.668, 22.722], [0.669, 7.668, 22.52], [-0.578, 7.664, 24.107], [1.712, 7.568, 18.861], [6.883, 0.487, 18.764], [-0.575, 0.663, 24.108], [7.338, 9.416, 23.006], [8.583, 5.977, 17.125], [7.085, 5.948, 20.88], [8.449, 0.665, 22.721], [2.906, 2.341, 19.018], [5.92, 7.664, 22.52], [1.626, 0.698, 18.756], [0.721, 9.416, 24.479], [-0.711, 9.352, 20.697], [5.971, 5.919, 24.48], [4.279, 7.762, 18.922], [1.811, 9.418, 20.802], [5.784, 4.265, 20.375], [4.562, 5.874, 20.614], [4.558, 2.681, 20.199], [0.434, 7.64, 20.44], [0.477, 4.121, 20.391], [2.086, 5.92, 23.006], [4.672, 0.666, 24.108], [3.529, 9.416, 24.532], [5.967, 2.416, 24.478], [3.092, 9.429, 19.167], [8.372, 9.334, 19.197], [8.78, 5.914, 24.53], [0.67, 4.167, 22.523], [-0.834, 7.682, 18.773], [7.336, 2.414, 23.007], [7.337, 5.914, 23.005], [3.527, 2.42, 24.534], [7.068, 9.448, 20.84], [1.826, 2.34, 20.798], [2.792, 9.369, 17.146], [8.447, 4.162, 22.722], [7.017, 2.341, 20.831], [2.087, 2.419, 23.006], [5.919, 0.666, 22.521], [-0.703, 2.412, 20.723], [4.672, 4.168, 24.109], [8.33, 2.337, 19.249], [5.917, 4.168, 22.523], [2.022, 4.253, 19.044], [0.67, 0.669, 22.521], [8.448, 7.665, 22.718], [5.682, 7.719, 20.422], [7.086, 7.635, 18.968], [1.838, 5.985, 20.892], [5.605, 0.692, 20.341], [4.654, 4.91, 18.147], [3.198, 7.668, 22.719], [8.779, 9.414, 24.532], [0.375, 0.636, 20.416], [-0.674, 5.844, 20.53], [3.121, 6.033, 19.189], [7.881, 0.64, 14.799], [0.662, 4.699, 16.34], [1.98, 0.628, 16.227], [8.262, 9.42, 17.064], [0.668, 6.879, 16.911], [5.367, 6.611, 15.985], [7.188, 0.31, 16.586], [5.628, 9.882, 16.288], [9.7, 3.909, 18.724], [2.079, 3.854, 15.433], [4.555, 9.476, 20.685], [8.527, -0.087, 12.624], [3.911, 8.457, 15.671], [7.577, 6.977, 15.436], [7.91, 2.13, 17.158], [2.544, 2.606, 16.978], [8.998, 3.96, 16.605], [2.954, 6.318, 16.923], [4.153, 0.665, 18.86], [1.084, 5.329, 11.498], [10.03, 1.182, 13.798], [4.033, 9.525, 12.319], [1.499, 2.28, 14.59]]}, "notes_on_the_results": {"known_limit": "Where our DFT code holds a lanthanide's 4f shell in the core, it uses pslibrary's PAW files with an added f projector. That projector was set by agreement with VASP, so a repeat in VASP isn't wholly independent. "}, "run_times": ["melt and quench of 2 cells with the learned potential PET-MAD, 64 runs (166 atoms): 2,088 to 6,981 s each on 4 vCPUs (AMD EPYC, Intel Xeon).", "r²SCAN relaxation in our DFT code, 127 runs (166 atoms): 126 to 1,321 s each on 16 vCPUs (AMD EPYC, Intel Xeon).", "HSE06 single point in our DFT code, 4 runs (166 atoms): 553 to 970 s each on 16 vCPUs (AMD EPYC, Intel Xeon)."]}